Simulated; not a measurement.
{"formula": "CdMoO2(PO4)", "space_group": "P2_1/c", "property": "effective masses", "method": {"name": "r²SCAN+U without spin–orbit coupling or phonons, as the bare bands' conductivity masses, averaged over each edge's carriers at 300 K", "program": "The DFT code and BoltzTraP2 26.3.1"}, "notes": ["A carrier's mass is the harmonic mean over directions.", "The distance to the next band is the least at one k-point, among the states within 0.1 eV of the edge.", "The moments are held in their order, which a real crystal may have lost at 300 K. Another order, even of nearly the same energy, can halve or double a heavy mass.", "Values are capped at 50 mₑ. A heavier mass is only rough, and the interpolation's noise can make it far too light.", "These masses can depend strongly on the U, and with the same U two codes differed by a quarter in one of our tests. Real carriers in such a crystal may hop as small polarons, which are left out.", "Coordinates of k are in the reciprocal axes of the conventional cell.", "The remaining notes are on the crystal's structure and ground state.", "The gap in r²SCAN+U may be too narrow, but a U on Mo or W can also open a gap in a crystal that is really a metal.", "r²SCAN+U can choose the wrong magnetic order, or give one to a crystal that really has none.", "A U can give moments to a compound with one d electron that really has none, as it does the metal SrVO₃, and VO₂, whose ions really pair."], "caution": "Some of these results are doubtful; see the notes after them.", "structure": {"cell": {"a": 4.907, "b": 8.565, "c": 11.643, "beta": 108.97}, "sites": [["Cd", "4e", 0.1751, 0.1711, 0.0771], ["Mo", "4e", 0.4929, 0.0921, 0.3877], ["P", "4e", 0.1827, 0.056, 0.7906], ["O", "4e", 0.0894, 0.5167, 0.8123], ["O", "4e", 0.1594, 0.0169, 0.9152], ["O", "4e", 0.2233, 0.717, 0.0621], ["O", "4e", 0.2392, 0.2315, 0.7761], ["O", "4e", 0.3732, 0.1081, 0.5359], ["O", "4e", 0.4447, 0.5378, 0.2771]], "relaxed_in": "r²SCAN+U (U = 2.7 eV on Mo)", "starting_structure": "a calculated one from the Materials Project"}, "values": {"electron_mass_mₑ": 37, "electron_masses_by_direction_mₑ": {"along a": 18, "along b": 50, "normal to the ab plane": "over 50"}, "electron_density_of_states_mass_mₑ": 18, "effective_density_of_conduction_states_at_300_K_per_cm3": 1.9e+21, "conduction_bottom_at": "near k = (0.25, 0.31, 0.27)", "distance_to_the_next_conduction_band_of_its_spin_eV": 0.08, "hole_mass_mₑ": 29, "hole_masses_by_direction_mₑ": {"normal to the ab plane": 18, "along a": 39, "along b": 48}, "hole_density_of_states_mass_mₑ": 12, "effective_density_of_valence_states_at_300_K_per_cm3": 1e+21, "valence_top_at": "zone-boundary point k = (0, 0, 0.5)", "distance_to_the_next_valence_band_of_its_spin_eV": 0.15}, "ground_state": {"method": "r²SCAN+U", "program": "dft", "energy_above_hull_meV_per_atom": 0, "magnetic_order": "antiferromagnetic"}, "notes_on_the_results": {"notes": ["The conduction band comes within 0.02 eV of its bottom at a point near k = (0.27, 0.33, 0.07) too.", "Electrons, whose edge lies at a point near k = (0.25, 0.31, 0.27): 17.5 mₑ along a, 49.8 along b and 240 normal to the ab plane, with a harmonic mean of 36.9. Their band comes within 0.02 eV of that edge at a point near k = (0.27, 0.33, 0.07). Their density-of-states mass, with all bands and valleys, is 18.0 mₑ. At the edge's own wavevector, the next band of its spin lies 0.18 eV higher. Among the states within 0.1 eV of the edge, that vertical distance falls to about 0.08 eV.", "HSE06 puts the conduction bottom at zone-boundary point k = (0.5, 0.5, −0.5), so the electrons' masses may differ from these.", "The remaining notes are on the crystal's structure and ground state.", "A U works against bonds between atoms of Mo or W, and favours moments in their place. In this crystal, atoms of Mo or W have moments, and their polyhedra share edges or faces. Not all such neighbours really bond. But if these do, their moments, their couplings and the gap may be false, and a form with shorter bonds may be more stable. An oxide may also seem much more stable than it is: of 36 with such moments, the U lowered the energy above the hull in 28, and by over 100 meV per atom in 11."], "on_the_method": {"known_error": "We have no test on magnets or on bands as narrow as its electrons' and holes', whose masses depend strongly on the functional and the U, and whose real carriers often hop as small polarons."}}, "run_times": {"this_property": ["r²SCAN+U single point with band energies, 5 runs (36 atoms, 96 k-points, spin-polarised): from 44 s (bands at 1 k-point) to 3.5 min (bands at 320 k-points) on 16 vCPUs (AMD EPYC), summing to 10 min.", "BoltzTraP2, band interpolation and Boltzmann transport (36 atoms, 12 bands, 271 irreducible k-points): 4 s on 4 vCPUs (AMD EPYC).", "Together these used 2.7 vCPU-hours."]}}